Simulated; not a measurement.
{"formula": "MgBr2·4H2O", "space_group": "P2_1/c", "property": "relaxed structure and formation energy", "method": {"name": "r²SCAN+rVV10", "program": "dft", "known_error": "On molecular and organic crystals with hydrogen in our tests, none with a Hubbard U, it put 14 formation energies 0.1 eV per atom below their measured enthalpies, and made volumes 5% too small, on average. Its competing phases and elements may have used any of our builds. Put on one zero, their energies agreed within 0.13 meV per atom in nine of ten, but about one magnetic run in fifty ended in another state."}, "notes": ["A learned potential took the relaxation's first steps, and DFT finished it. No distortion of lower symmetry was looked for, except any that an order of spins or orbitals brings, so the crystal may be unstable against one.", "The hull is built from a list of measured and predicted phases of these elements, in the same method. Most of those were relaxed by a learned potential and then loosely by DFT, which in a few left the potential's cell as it was.", "The formation energy leaves out zero-point energy, which matters with so much hydrogen.", "The cohesive energy is relative to free atoms, and not to free molecules.", "A label such as O1 counts that element's sites, in the structure's order.", "The formation energy is relative to hcp Mg, O₂ molecules, H₂ molecules and solid Br₂.", "Our list of phases has no other structure of this formula, so none was compared.", "In a crystal of molecules, the gap in r²SCAN+rVV10 was typically 35 to 45% narrower than by G₀W₀ in our tests."], "values": {"formation_energy_eV_per_atom": -1.26, "energy_above_hull_meV_per_atom": 0, "cohesive_energy_eV_per_atom": 3.58, "band_gap_eV": 5.13, "gap_is_direct": true, "least_direct_gap_eV": 5.13, "density_g_per_cm3": 2.47, "volume_Å3_per_atom": 11.5, "magnetic_order": "none", "dimensions_of_bonding": 0, "is_polar": false, "nearest_neighbours_Å": {"O–H": 0.97, "Mg–O": 2.03, "H–Br": 2.32}, "neighbours": {"Mg": "4 O (2 at 2.03 and 2 at 2.05 Å) and 2 Br at 2.71 Å [MgO₄Br₂ octahedron]", "O1 and O2": "2 H at 0.97 to 0.98 Å (103 to 106° apart) and 1 Mg at 2.03 to 2.05 Å", "H1, H2, H3 and H4": "1 O at 0.97 to 0.98 Å, facing 1 Br at 2.32 to 2.37 Å (O–H···Br 163 to 173°)", "Br": "4 H at 2.32 to 2.37 Å (bonded to other atoms) and 1 Mg at 2.71 Å"}, "lowest_mixture_of_other_formulas": [{"formula": "MgBr2·6H2O", "space_group": "C2/m", "share_of_atoms": 0.7, "formation_energy_eV_per_atom": -1.214, "structure_is_from": "the Materials Project"}, {"formula": "MgBr2·2H2O", "space_group": "C2/m", "share_of_atoms": 0.3, "formation_energy_eV_per_atom": -1.341, "structure_is_from": "OQMD"}], "energy_above_that_mixture_meV_per_atom": -7}, "structure": {"cell": {"a": 6.137, "b": 7.035, "c": 8.51, "beta": 110.11}, "sites": [["Mg", "2a", 0, 0, 0], ["O", "4e", 0.0016, 0.0008, 0.2412], ["O", "4e", 0.2386, 0.2132, 0.059], ["H", "4e", 0.1077, 0.5653, 0.2164], ["H", "4e", 0.1102, 0.5654, 0.837], ["H", "4e", 0.3401, 0.2308, 0.9937], ["H", "4e", 0.3435, 0.2252, 0.1743], ["Br", "4e", 0.3336, 0.7279, 0.0828]], "relaxed_in": "r²SCAN+rVV10", "before_relaxation": {"source": "a guess, made by putting other elements into another crystal's structure, and relaxing or resizing it with learned potentials", "space_group": "P2_1/c", "cell": {"a": 6.11, "b": 7.505, "c": 8.694, "beta": 110.7}, "sites": [["Mg", "2a", 0, 0, 0], ["O", "4e", 0.0049, 0.0028, 0.2378], ["O", "4e", 0.2626, 0.1855, 0.0638], ["H", "4e", 0.0974, 0.5706, 0.2198], ["H", "4e", 0.1055, 0.567, 0.8305], ["H", "4e", 0.3607, 0.2085, 0.9988], ["H", "4e", 0.3671, 0.1971, 0.1775], ["Br", "4e", 0.309, 0.7233, 0.0751]]}}, "notes_on_the_results": {"notes": ["The strongest bonds, judged by their lengths, form separate MgO₄H₈Br₂ groups, and the shortest contact between those is H–Br at 2.32 Å. Between atoms other than H it is O–Br at 3.27 Å.", "No moments survive from a start with parallel spins.", "The band gap is direct, at Γ."]}, "run_times": {"relaxation_and_ground_state": ["The learned potential PET-MAD, first guess at the structure, which DFT may not use (30 atoms): 8 s on 4 vCPUs (AMD EPYC).", "r²SCAN+rVV10 single point (30 atoms, 24 k-points, spin-polarised): 14 s on 16 vCPUs (Intel Xeon).", "r²SCAN+rVV10 relaxation, 2 runs (30 atoms): 12 s (120 k-points, 2 steps) and 25 s (24 k-points, 9 steps) on 16 vCPUs (Intel Xeon).", "r²SCAN+rVV10 single point with band energies, 2 runs (30 atoms, 24 k-points): 8 s (bands at 5 k-points) and 15 s (bands at 84 k-points) on 16 vCPUs (Intel Xeon).", "Together these used 20 vCPU-minutes."]}}